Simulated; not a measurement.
{"formula": "Ba2NBr", "space_group": "R-3m", "property": "phonon spectrum", "method": {"name": "harmonic phonons by finite displacements in r²SCAN+rVV10", "program": "The DFT code for the forces and phonopy 4.13 for the interpolation, with our own scripts for the force constants and sums", "known_error": "In our tests of r²SCAN on insulators without moments, the highest optical frequency at Γ, without any longitudinal shift, was typically 1.3% from the measured one (91 crystals) and the entropy at 298 K 1.2% (62), with nine in ten within about 6 and 4%, but one soft polar mode was 30% too low."}, "notes": ["The force constants are from frozen waves at 8 distinct wavevectors, on a superlattice that is at least 16 Å across.", "The LO–TO splitting is from Born charges and ε∞ found by perturbation theory with r²SCAN.", "The optical frequencies at Γ are without the shift of the longitudinal modes.", "The sums over the modes are given whether or not the crystal survives to each temperature, and leave out anharmonicity and thermal expansion.", "An instability between the calculated wavevectors could be missed, as could a weak one to a uniform strain.", "The Debye temperature is that of a Debye spectrum with the same mean frequency, and can lie far from the usual one, which rests on the sound waves.", "The dispersion's lines are in the reciprocal axes of the conventional cell, and run from Γ up to the wave that doubles the primitive cell. A point with * is interpolated, which is least sure for the lowest branches, and can make a real mode imaginary. At ζ = 0 the longitudinal modes have their shift for that direction.", "Wavevectors q are in the reciprocal axes of the conventional cell.", "The remaining notes are on the crystal's structure and ground state.", "A real form can lie above another if it is made at high pressure or temperature. DFT can also misrank two forms, as r²SCAN puts rutile above anatase, and hcp Co above bcc.", "The gap in r²SCAN+rVV10 is typically 20 to 30% too narrow, by our tests."], "values": {"has_imaginary_modes": false, "highest_frequency_cm-1": 411, "optical_frequencies_at_gamma_cm-1": [67, 67, 67, 67, 114, 145, 145, 147, 356], "highest_longitudinal_frequency_at_gamma_cm-1": 411, "frequencies_at_zone_boundary_cm-1": {"q = (0, 0, 3/2)": [32, 32, 54, 54, 70, 76, 76, 96, 146, 146, 167, 411], "q = (1/2, 0, 1/2)": [52, 75, 78, 82, 89, 97, 105, 111, 134, 137, 152, 359], "q = (0, 1/2, 1)": [56, 62, 62, 83, 89, 93, 107, 116, 135, 137, 155, 353]}, "dispersion_cm-1": {"(ζ, 0, 0)": {"ζ = 0": [0, 0, 0, 67, 67, 67, 81, 114, 145, 147, 349, 356], "ζ = 3/8*": [50, 63, 72, 83, 89, 93, 97, 118, 132, 134, 200, 357], "ζ = 3/4": [37, 39, 67, 67, 80, 89, 96, 113, 128, 139, 294, 331], "ζ = 9/8*": [35, 37, 55, 57, 70, 78, 85, 103, 140, 142, 261, 378], "ζ = 3/2": [56, 62, 62, 83, 89, 93, 107, 116, 135, 137, 155, 353]}, "(ζ, ζ, 0)": {"ζ = 0": [0, 0, 0, 67, 67, 67, 81, 114, 145, 147, 349, 356], "ζ = 1/6*": [44, 54, 71, 79, 87, 88, 91, 112, 128, 142, 280, 339], "ζ = 1/4": [61, 67, 81, 85, 90, 92, 109, 112, 123, 151, 238, 318], "ζ = 1/3*": [66, 70, 79, 91, 93, 104, 115, 120, 120, 145, 275, 275], "ζ = 1/2": [56, 62, 62, 83, 89, 93, 107, 116, 135, 137, 155, 353]}, "(0, 0, ζ)": {"ζ = 0": [0, 0, 0, 67, 67, 67, 67, 144, 145, 145, 147, 411], "ζ = 3/8*": [11, 11, 21, 63, 63, 70, 70, 134, 145, 145, 155, 411], "ζ = 3/4*": [21, 21, 41, 60, 60, 73, 73, 120, 145, 145, 161, 411], "ζ = 9/8*": [29, 29, 56, 56, 60, 75, 75, 106, 145, 145, 165, 411], "ζ = 3/2": [32, 32, 54, 54, 70, 76, 76, 96, 146, 146, 167, 411]}}, "density_of_states": {"bin_width_cm-1": 25, "percent_of_modes": [1, 6, 20, 25, 17, 14, 2, 1, 1, 2, 1, 1, 2, 4, 2, 0, 0]}, "mean_frequency_cm-1": 125, "mean_frequency_by_element_cm-1": {"Ba": 89, "N": 233, "Br": 88}, "debye_temperature_of_the_mean_frequency_K": 239, "widest_gap_cm-1": 0, "zero_point_energy_meV_per_atom": 23.2, "vibrational_free_energy_meV_per_atom": {"50 K": 22, "100 K": 15, "200 K": -12, "298 K": -51, "600 K": -213, "1000 K": -489}, "vibrational_entropy_J_per_K_mol_atoms": {"50 K": 7.3, "100 K": 18.4, "200 K": 33.1, "298 K": 42.5, "600 K": 59.5, "1000 K": 72.2}, "isochoric_heat_capacity_J_per_K_mol_atoms": {"50 K": 12.3, "100 K": 19.1, "200 K": 22.9, "298 K": 23.9, "600 K": 24.7, "1000 K": 24.8}, "isochoric_specific_heat_at_298_K_J_per_g_K": 0.26, "mean_on_site_force_constant_N_per_m": {"Ba": 75, "N": 52, "Br": 40}, "rms_displacement_along_one_axis_at_298_K_Å": {"Ba": 0.109, "N": 0.142, "Br": 0.127}, "rms_displacement_along_one_axis_at_0_K_Å": {"Ba": 0.041, "N": 0.08, "Br": 0.051}, "rms_displacement_by_axis_at_298_K_Å": {"Ba": {"c": 0.102, "perpendicular to c": 0.112}, "N": {"c": 0.147, "perpendicular to c": 0.14}, "Br": {"c": 0.11, "perpendicular to c": 0.135}}}, "structure": {"cell": {"a": 4.11, "c": 23.607}, "sites": [["Ba", "6c", 0, 0, 0.2714], ["N", "3a", 0, 0, 0], ["Br", "3b", 0, 0, 0.5]], "relaxed_in": "r²SCAN+rVV10", "starting_structure": "a calculated one from the Materials Project"}, "ground_state": {"method": "r²SCAN+rVV10", "program": "dft", "energy_above_hull_meV_per_atom": 7, "magnetic_order": "none"}, "notes_on_the_results": {"notes": ["The zone's boundary is listed only where a wave doubles the cell. The softest mode there has 98% of its kinetic energy on Ba, and moves the atoms mostly perpendicular to c. Ba moves furthest.", "The spectrum has no gap wider than 6 cm⁻¹.", "The remaining notes are on the crystal's structure and ground state.", "The crystal lies 7 meV per atom above another structure of this formula, one from our own calculations in space group P-3m1."]}, "run_times": {"this_property": ["r²SCAN+rVV10 single point, 7 runs (4 atoms, 256 k-points): 8 to 17 s each on 4 vCPUs (AMD EPYC), summing to 1.7 min.", "r²SCAN+rVV10 single point, 27 runs: from 8 s (8 atoms, 128 k-points) to 39 s (16 atoms, 64 k-points) on 16 vCPUs, summing to 7.6 min.", "r²SCAN DFPT permittivity and Born charges with their ground state (4 atoms, 242 k-points, further k-points of its own for the field's response): 19 s on 4 vCPUs (AMD EPYC).", "phonopy, phonon spectrum and thermal properties from given force constants (4 atoms): 2 s on 4 vCPUs (AMD EPYC).", "phonopy, phonon density of states from given force constants (4 atoms): 2 s on 4 vCPUs (AMD EPYC).", "phonopy, phonon dispersion from given force constants (4 atoms): 2 s on 4 vCPUs (AMD EPYC).", "Together these used 2.2 vCPU-hours."]}}